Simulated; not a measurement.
{"formula": "Ta3Al", "space_group": "Cmcm", "property": "optical response and colour of a metal", "method": {"name": "r²SCAN", "program": "dft", "known_error": "In our tests on 21 metals, its reflectance near 633 nm missed the measured one by 4 percentage points in the median, but by 19 to 28 in copper, TiN and AuAl₂, and in an earlier test by 38 in VN."}, "notes": ["The spectrum is that of independent particles, without local fields or spin–orbit coupling. The free electrons' damping isn't calculated, but taken as 0.1 eV. The transitions between bands are smeared by 0.1 eV, and their lifetimes, which would smooth peaks and dips, are left out.", "A reflectance is a flat surface's at normal incidence, and the colour is that of its mirror reflection in daylight. They and ε are means over polarisations. The film is free-standing and has that mean ε, and the sunlight is AM1.5G. The sphere is far smaller than the wavelength, and a value for a range is a mean over photon energy.", "The lowest plasmon is taken as the first energy at which ε₁ rises through zero with an ε₂ under 2, or under 5 if that zero is sharp. The strongest peak of energy loss can lie far higher. Over 8 eV ε₁ often grazes zero, so the plasmon can be many eV wide, and another zero could have counted. Its energy hasn't been tested against measurement."], "caution": "The crystal's structure or ground state is in some doubt; see the notes after the results.", "values": {"unscreened_plasma_energy_of_free_electrons_eV": 2.9, "least_unscreened_plasma_energy_over_polarisations_eV": 2.62, "polarisation_of_plasmon_and_onset": "along c", "lowest_plasmon_eV": 20.8, "interband_onset_eV": null, "reflectance_percent": {"450 nm": 51, "550 nm": 55, "633 nm": 57, "650 nm": 58}, "permittivity_at_633_nm": {"ε1": 0.96, "ε2": 25}, "interband_ε2": {"0.5 eV": 77, "0.75 eV": 50, "1 eV": 44, "1.25 eV": 40, "1.5 eV": 34, "2 eV": 25, "3 eV": 18, "5 eV": 12}, "colour_CIELAB": {"L*": 79, "a*": -1, "b*": 4, "C*": 4}, "sunlight_absorbed_by_an_opaque_piece_percent": 41, "daylight_through_a_10_nm_film_percent": 19, "width_of_hyperbolic_range_eV": 0.0, "absorption_of_a_small_sphere_in_water_um2_per_um3": {"400 to 700 nm": 12, "700 to 1350 nm": 3.7}, "mean_interband_ε2_from_800_to_2500_nm": 47}, "structure": {"cell": {"a": 6.216, "b": 9.56, "c": 4.668}, "sites": [["Ta", "4c", 0, 0.1337, 0.25], ["Ta", "8g", 0.2387, 0.3926, 0.25], ["Al", "4c", 0, 0.6579, 0.25]], "relaxed_in": "r²SCAN", "starting_structure": "a calculated one from the Alexandria database"}, "ground_state": {"method": "r²SCAN", "program": "dft", "energy_above_hull_meV_per_atom": 38, "magnetic_order": "none"}, "notes_on_the_results": {"notes": ["The free electrons' plasma energy is 2.90 eV (2.9 along a, 2.6 along b and 3.2 along c). The plasmon is given for light polarised along c, where the crystal conducts best. That polarisation's ε₁ first rises through zero at 0.32 eV, but with an ε₂ of 88 that is too damped to count as a plasmon. The lowest zero that is sharp, or has little loss, is the plasmon at 20.80 eV.", "Up to 8 eV, the mean ε₂ of the transitions between bands has a local peak of 78 at 0.5 eV. For light polarised along c, the ε₂ of the transitions between bands is already over 1 at 0.3 eV, the lowest energy that is looked at, so no onset is given. A clear window, in which it stays under 1 just above the plasmon, is looked for only where the plasmon lies under 5 eV.", "At 633 nm, by axis, ε is 1.3 + 26i along a, 5.7 + 28i along b and −4.1 + 23i along c. Depending on the polarisation, it reflects 57% along a, 56% along b and 59% along c, a contrast of 3 points.", "The absorption of a small sphere of it in water has no strong, clear peak between 0.5 and 5 eV, but rises to 46 μm² per μm³ by 5 eV. The sphere's plasmon needs ε₁ near −3.5 and a small ε₂.", "From 3.32 eV to 4.07 eV, ε₁ is negative for one polarisation and positive for another, and that is the widest of several such stretches. But to count as hyperbolic it has to be larger in size than ε₂ in both, and no such range is 0.05 eV wide. Within that stretch it comes nearest at 3.71 eV, where ε is 0.79 + 16i along a, 2.5 + 17i along b and −2.5 + 17i along c.", "The remaining notes are on the crystal's structure and ground state.", "Learned potentials relaxed some other structures of this formula and put them higher, and DFT didn't calculate them, so one may still be lower."]}, "run_times": {"this_property": ["r²SCAN single point with independent-particle optics (8 atoms, 420 k-points, 72 empty bands): 13 min on 4 vCPUs (AMD EPYC)."]}}